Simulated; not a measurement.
{"formula": "BeSiN2", "space_group": "Pna2_1", "property": "relaxed structure and ground state", "method": {"name": "vdW-DF2", "program": "VASP 6.6.1", "in_general": "The crystal is relaxed with density functional theory in VASP, a plane-wave PAW code, using vdW-DF2, a nonlocal van der Waals functional, with spin. DFT starts from a learned potential's guess (PET-MAD or PET-OMat) where that lies near the starting structure, and from the starting structure too where the guess goes far. A few collinear magnetic orders are tried wherever a moment survives, and the relaxation keeps the starting symmetry unless such an order lowers it. All this is at 0 K, for perfectly ordered crystals, without zero-point energy, spin–orbit coupling or a Hubbard U. VASP gives the energies, forces and stresses, and our own optimiser moves the atoms and the cell, with the stress corrected for the finite cutoff."}, "values": {"volume_Å3_per_atom": 8.73, "density_g_per_cm3": 3.1, "formation_energy_eV_per_atom": -1.221, "band_gap_eV": 5.66, "least_direct_gap_eV": 5.81, "magnetic_order": "none"}, "structure": {"cell": {"a": 5.043, "b": 5.825, "c": 4.753}, "sites": [["Be", "4a", 0.0826, 0.1255, 0], ["Si", "4a", 0.085, 0.625, 0.0002], ["N", "4a", 0.085, 0.1282, 0.3797], ["N", "4a", 0.0789, 0.6221, 0.3739]], "relaxed_in": "vdW-DF2", "starting_structure": "a measured one from the Crystallography Open Database", "before_relaxation": {"space_group": "Pna2_1", "cell": {"a": 4.977, "b": 5.747, "c": 4.674}, "sites": [["Be", "4a", 0.083, 0.125, 0], ["Si", "4a", 0.083, 0.625, 0], ["N", "4a", 0.083, 0.125, 0.376], ["N", "4a", 0.083, 0.625, 0.376]]}}, "measured": ["Measured at an unlisted temperature: a = 4.977 Å, b = 5.747 Å and c = 4.674 Å (Eckerlin, Zeitschrift für anorganische und allgemeine Chemie 353, 225, 1967; COD 1535904). The relaxed volume is 4.4% larger. In the measured cell, the relaxed fractional coordinates put every atom within 0.03 Å of its measured place."], "notes_on_the_results": {"notes": ["Relaxed BeSiN₂: space group Pna2_1, 16 atoms in the primitive cell, 8.73 Å³ per atom, 3.10 g/cm³", "Neighbours: Be has 4 N (1 at 1.78, 2 at 1.80 and 1 at 1.81 Å) [BeN₄ tetrahedron]. Si has 4 N (2 at 1.76, 1 at 1.77 and 1 at 1.78 Å) [SiN₄ tetrahedron]. N1 has 2 Si at 1.76 and 1.77 Å and 2 Be at 1.80 Å. N2 has 2 Si at 1.76 and 1.78 Å and 2 Be at 1.78 and 1.81 Å. The shortest Be–Si distance is 2.90 Å, Be–Be 2.91 Å and Si–Si 2.91 Å.", "Formation energy: −1.221 eV per atom, from hcp Be (space group P6_3/mmc), Si (space group Fd-3m) and N₂ molecules.", "Magnetism: no moments survive from a start with parallel spins.", "Band gap (vdW-DF2): 5.66 eV, indirect, from Γ to a point near k = (0, 0.33, 0). The least direct gap is 5.81 eV, at a point near k = (0, 0.29, 0). Here k is in the reciprocal axes of the conventional cell."]}, "run_times": {"this_calculation": ["VASP, vdW-DF2 single point, 2 runs (16 atoms): 24 s (36 k-points, spin-polarised, light settings) and 33 s (150 k-points) on 32 vCPUs (AMD EPYC).", "The learned potential PET-OMat, finite-difference Hessian to precondition DFT's relaxation (16 atoms): 16 s on 4 vCPUs (AMD EPYC).", "VASP, vdW-DF2 relaxation (16 atoms, 36 k-points, 4 steps): 1.7 min on 32 vCPUs (AMD EPYC).", "VASP, vdW-DF2 single point with band energies (16 atoms, 72 k-points, bands at 133 k-points): 69 s on 32 vCPUs (AMD EPYC).", "Together these used 2.1 vCPU-hours."]}}